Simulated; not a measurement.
{"formula": "Sr2ZnAsP", "space_group": "Cmc2_1", "property": "effective masses", "method": {"name": "r²SCAN+rVV10 without spin–orbit coupling or phonons, as the bare bands' conductivity masses, averaged over each edge's carriers at 300 K", "program": "The DFT code and BoltzTraP2 26.3.1", "known_error": "In our tests against HSE06 with spin–orbit coupling, r²SCAN's mean masses were 8% off for the electrons of 12 semiconductors and 13% off for the holes of nine, which were mostly too light."}, "notes": ["A carrier's mass is the harmonic mean over directions.", "The distance to the next band is the least at one k-point, among the states within 0.1 eV of the edge."], "caution": "The crystal's structure or ground state is in some doubt; see the notes after the results.", "structure": {"cell": {"a": 4.272, "b": 16.475, "c": 7.34}, "sites": [["Sr", "4a", 0, 0.0316, 0], ["Sr", "4a", 0, 0.2026, 0.3164], ["Zn", "4a", 0, 0.4063, 0.1376], ["As", "4a", 0, 0.1667, 0.7267], ["P", "4a", 0, 0.4394, 0.7967]], "relaxed_in": "r²SCAN+rVV10", "starting_structure": "a calculated one from the Open Quantum Materials Database"}, "values": {"electron_mass_mₑ": 0.23, "electron_masses_by_direction_mₑ": {"along c": 0.2, "along a": 0.23, "along b": 0.28}, "electron_density_of_states_mass_mₑ": 0.22, "effective_density_of_conduction_states_at_300_K_per_cm3": 2.5e+18, "conduction_bottom_at": "Γ", "distance_to_the_next_conduction_band_eV": 0.63, "hole_mass_mₑ": 0.43, "hole_masses_by_direction_mₑ": {"along a": 0.21, "along b": 0.79, "along c": 1.2}, "hole_density_of_states_mass_mₑ": 0.53, "effective_density_of_valence_states_at_300_K_per_cm3": 9.7e+18, "valence_top_at": "Γ", "distance_to_the_next_valence_band_eV": 0.08}, "ground_state": {"method": "r²SCAN+rVV10", "program": "dft", "energy_above_hull_meV_per_atom": 9, "magnetic_order": "none"}, "notes_on_the_results": {"notes": ["The remaining notes are on the crystal's structure and ground state.", "Another structure of this formula, one from OQMD in space group Cmc2_1 too but with its atoms arranged differently, lies 9 meV per atom below the crystal.", "At its size, the gap in r²SCAN+rVV10 is typically 20 to 40% too narrow, by our tests, and can be under half the real one."]}, "run_times": {"this_property": ["r²SCAN+rVV10 single point with band energies (10 atoms, 40 k-points, bands at 51 k-points): 21 s on 4 vCPUs (AMD EPYC).", "r²SCAN+rVV10 single point with band energies, 5 runs (10 atoms, 40 k-points): from 13 s (bands at 213 k-points) to 19 s (bands at 320 k-points) on 16 vCPUs (AMD EPYC), summing to 80 s.", "BoltzTraP2, band interpolation and Boltzmann transport (10 atoms, 5 bands, 629 irreducible k-points): 17 s on 4 vCPUs (Intel Xeon).", "Together these used 24 vCPU-minutes."]}}